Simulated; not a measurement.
{"formula": "La5Sn4", "space_group": "Pnma", "property": "Bader charges", "method": {"name": "r²SCAN, with Bader's analysis of the density", "program": "our DFT code", "known_error": "In our tests on over 100 crystals, our DFT code's and VASP's mean charges of an element differed by 0.01 e in the median, and by about 0.3 e at most, in perchlorates, where our DFT code's match a calculation with all the electrons."}, "notes": ["Sites are numbered by element in the order of the structure's list, and are given only where an element's atoms differ by 0.05 e or more.", "A Bader charge is not an oxidation state: in a salt it's usually smaller, and in an alloy it also counts how the atoms share the space.", "Our own script averages the atoms' charges, and gives any maximum of the density on a bond between two like atoms of a non-metal or metalloid to those atoms.", "Electrons between the atoms, as in an electride, count as an atom's unless the density has a maximum there.", "The values leave out spin–orbit coupling.", "The remaining notes are on the crystal's structure and ground state.", "r²SCAN can give a metal moments that are too large, or that the real one lacks, and can choose the wrong order."], "caution": "The crystal's structure or ground state is in some doubt; see the notes after the results.", "structure": {"cell": {"a": 8.573, "b": 16.369, "c": 8.65}, "sites": [["La", "4c", 0.2181, 0.25, 0.003], ["La", "8d", 0.0376, 0.1031, 0.6777], ["La", "8d", 0.1104, 0.6153, 0.8378], ["Sn", "4c", 0.092, 0.25, 0.3861], ["Sn", "4c", 0.3373, 0.25, 0.6348], ["Sn", "8d", 0.2276, 0.045, 0.026]], "relaxed_in": "r²SCAN", "starting_structure": "a calculated one from the Materials Project"}, "values": {"mean_charges_e": {"La": 1.37, "Sn": -1.71}, "charges_of_unlike_sites_e": {"La1": 1.29, "La2": 1.42, "La3": 1.35, "Sn1": -1.59, "Sn2": -1.62, "Sn3": -1.82}, "mean_basin_volumes_Å3": {"La": 26.5, "Sn": 42.8}}, "ground_state": {"method": "r²SCAN", "program": "our DFT code", "energy_above_hull_meV_per_atom": 0, "magnetic_order": "ferromagnetic", "kind_of_order_is_decided_in_this_method": false}, "notes_on_the_results": {"notes": ["The remaining notes are on the crystal's structure and ground state.", "The magnetic order is undecided, since a rougher run with opposed spins, which are slight within the atomic spheres, ended near or below parallel spins and wasn't followed up."]}, "run_times": {"this_property": ["Our DFT code, r²SCAN single point with Bader charges (36 atoms, 72 k-points, spin-polarised): 4.9 min on 16 vCPUs (AMD EPYC)."]}}